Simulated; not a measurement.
{"property": "formation energy and charge levels of a defect in a 2D semiconductor or insulator", "host": "monolayer MoSe₂ (2H)", "formula": "MoSe2", "defect": "As on a site of Se beside a vacancy on a site of Se in the same plane of atoms", "symbol": "As_Se–v_Se", "series": ["Atoms on a site of Se, beside a vacancy on a site of Se in the same plane of atoms, in monolayer MoSe₂, with what is put in changing", "Monolayers with As on the site of an anion beside a vacancy on the site of an anion in the same plane of atoms, with the host changing"], "method": "Plane-wave PAW DFT in our DFT code, on a free-standing monolayer that repeats only in its plane, with no symmetry and no vibrations. r²SCAN+rVV10 made 65 rough relaxations in a cell of 48 sites at one k-point, from different sites, remade bonds, random moves and net spins, and from the lowest neutral shapes among 120 relaxations in a learned potential. The search had no starts from the learned potential PET-MAD. In 3,051 other cases its starts gave a neutral form over 0.1 eV (4% of a typical gap) below the other first starts' in 1.0%, and such a form of another defect in 2.4%. That test covered only neutral states. r²SCAN+rVV10 relaxed the lowest few at each charge in the main cell of 108 sites at Γ, and HSE06, which has no dispersion here, relaxed the lowest few of those, and each charge's shape at the next. r²SCAN+rVV10 also tried HSE06's lowest. rev-vdW-DF2 relaxed only r²SCAN+rVV10's lowest, or failing that HSE06's. Each of these three functionals has its own lattice, which is held. Forces were brought under 0.025 eV/Å. The charges from −2 to +2 were tried. The screened hybrid is a single point on HSE06's structure. It is r²SCAN with a share of exact exchange that follows the sheet's calculated screening, from 6% at short range to 100% at long range. Spin–orbit coupling is only in the values that name it, which are single points with any moment along the normal. Each listed charge's lowest state in the main cell was tested by our DFT code's search for lower electronic states. A charged cell is corrected to a lone defect by our own form of the dielectric-slab correction (after Komsa and others, Phys. Rev. X 4, 031044), with r²SCAN+rVV10's static polarisabilities and the far atoms' potentials.", "lab_check_and_known_error": "This kind missed its lab check for levels, sites and ionisation energies, and passed it for the type of doping. The levels were measured by tunnelling in Mo and W dichalcogenides on substrates, while these sheets are free, and are themselves uncertain by 0.1 to 0.35 eV. With spin–orbit shifts added, HSE06's one-electron levels missed 21 measured depths by 0.30 eV on average (14% of the gap, against a mark of 10%), mostly by being shallower, and ordered 87% of clearly different pairs rightly. Its charge transition levels missed 12 by 0.29 eV (15%), the screened hybrid's by 0.27 (14%), and both ordered only 55% rightly. HSE06 had the measured type of doping in 24 of 26 cases, and the site, shape or spin in 10 of 14, some of them measured on thicker crystals, and two hosts' ionisation energies missed by 3% on average. Before doubtful measurements were set aside those were 25 of 29, 10 of 15 and, for three hosts, 6%. No formation energy was checked against a measurement. In r²SCAN+rVV10, and mostly in Mo and W dichalcogenides, a cell about twice as large moved formation energies and levels by 0.02 eV on average (under 1% of the mean energy or gap), though a shallow carrier's can move by 0.2. In that functional VASP repeated 49 formation energies to 0.02 eV on average (0.7% of their mean size), and 99 levels to under 0.01 eV (0.3% of the gap). In 59 cases from across this kind, a search with three times the starts found an HSE06 state that was over 0.1 eV lower (4% of a typical gap) at 10 of 195 charges, by up to 0.85 eV, though at none in a Mo or W dichalcogenide.", "definitions": "A defect counts as named while its guests stay near their sites and no other atom leaves its own by most of a bond. Other defects of the same atoms, such as swaps, weren't searched in full. Charge transition levels are thermodynamic, between the lowest shapes and spins found at each charge, and include the weakly screened energy of charging a sheet in vacuum. Of the band gaps, only the screened hybrid's and G₀W₀'s have that energy too, so a level just beyond another method's edge (a negative depth) can be inside a free sheet's gap. The screened hybrid's depths can be a few tenths of an eV too large, as its gap is mostly wider than G₀W₀'s and lacks spin–orbit coupling. A substrate or a dielectric would narrow the gap, and make donors and acceptors shallower. A carrier spreads over the cell if its mean weight on the outer half of the atoms is over 60% of that on all. A charge that is only such a carrier isn't counted, and a method that doesn't hold a charge has no value for its levels. A defect that is positive at mid-gap acts as a donor, and one that is negative as an acceptor, while a neutral one may still be a deep trap. There two charges are given where a level lies within 0.1 eV, and a neutral defect's spread carrier counts as given up. The screening length is 2π times the in-plane polarisability. One-electron levels are Kohn–Sham eigenvalues above that method's valence band, aligned by the far atoms with no charge correction. They're among the ten bands on either side of the last filled one, less those that spread over the cell. Without spin or spin–orbit coupling each holds two electrons. HSE06's solid reservoirs have r²SCAN+rVV10's cells, which are scaled to its own minimum unless they hold layers, chains or molecules. In a limit that is rich in one of the host's elements, the monolayer sets the other's, and no further compound is considered. A method in which the monolayer is unstable against its elements has no such limits. Heights count from the bent sheet, and nearest atoms are in Å from the defect's middle, with z along the normal. Moments are Hirshfeld's. A small v is a vacancy.", "notes": ["As_Se–v_Se(-2) has opposed moments in HSE06, which favours them, so it may be a broken-symmetry stand-in for the true spin state. Its largest moment is 0.7 μB there, and 0.6 in r²SCAN+rVV10.", "At the charge +2, r²SCAN+rVV10 didn't hold a further hole at the defect.", "In the screened hybrid the charge +1 is stable over less than 0.15 eV, which is within the method's error."], "host_values": {"lattice_constants_Å": {"HSE06": [3.281], "r²SCAN+rVV10": [3.304], "rev-vdW-DF2": [3.304]}, "bonds_in_HSE06_Å": {"Mo–Se": [2.51]}, "band_gap_eV": {"HSE06": 1.98, "screened hybrid": 2.44, "r²SCAN+rVV10": 1.57, "rev-vdW-DF2": 1.49, "r²SCAN+rVV10 with spin–orbit coupling": 1.46, "G₀W₀ from r²SCAN, on HSE06's structure": 2.18}, "valence_band_from_the_vacuum_eV": {"HSE06": -5.72, "screened hybrid": -5.99, "r²SCAN+rVV10": -5.58, "rev-vdW-DF2": -5.53, "r²SCAN+rVV10 with spin–orbit coupling": -5.48}, "static_screening_length_in_r²SCAN+rVV10_Å": 49.5, "carriers_trapped_by_the_perfect_sheet": {"about": "In the same cells and methods, the sheet with no defect was searched for a pair of holes or of electrons that traps itself, from joined atoms and broken bonds, and in HSE06 for a single carrier, from a few distortions. A positive depth means that they are lower trapped than in the band, and a negative one that the state is metastable. No barrier to trapping was calculated, and none of this was checked against a measurement.", "states": [{"carriers": "an electron", "structure_in_HSE06": "No bond is made or broken. The largest moment is 0.53 μB, on Mo.", "transition": "(0/-1)", "below_the_conduction_band_eV": {"HSE06": -0.29, "screened hybrid": -0.07}}]}, "formation_energy_eV_per_formula_unit": {"HSE06": -2.31, "r²SCAN+rVV10": -2.05, "rev-vdW-DF2": -1.85}}, "formation_energy_when_neutral_eV": {"from solid As (R-3m) and solid Se (P3_121)": {"HSE06": 4.54, "r²SCAN+rVV10": 4.51, "rev-vdW-DF2": 4.23}, "on the two limits": "They are lower bounds, since a guest's own compounds with the host's elements may form first, which can raise them by several eV.", "Mo-rich, with As from solid As (R-3m)": {"HSE06": 2.23, "r²SCAN+rVV10": 2.46, "rev-vdW-DF2": 2.38}, "Se-rich, with As from solid As (R-3m)": {"HSE06": 4.54, "r²SCAN+rVV10": 4.51, "rev-vdW-DF2": 4.23}}, "energy_to_part_it_into_its_two_neutral_defects_eV": {"HSE06": 0.13, "r²SCAN+rVV10": 0.12, "rev-vdW-DF2": 0.07}, "charge_with_the_Fermi_level_at_mid_gap": {"HSE06": "-1", "screened hybrid": "-1", "r²SCAN+rVV10": "-1", "rev-vdW-DF2": "-1"}, "charges_stable_within_the_gap": {"HSE06": [0, -1], "screened hybrid": [1, 0, -1]}, "charge_transition_levels": [{"transition": "(+1/0)", "from_the_vacuum_eV": {"HSE06": -5.96, "screened hybrid": -5.94, "r²SCAN+rVV10": -5.86, "rev-vdW-DF2": -5.8, "r²SCAN+rVV10 with spin–orbit coupling": -5.79}, "above_the_valence_band_eV": {"HSE06": -0.24, "screened hybrid": 0.05, "r²SCAN+rVV10": -0.28, "rev-vdW-DF2": -0.26, "r²SCAN+rVV10 with spin–orbit coupling": -0.31}, "below_the_conduction_band_eV": {"HSE06": 2.22, "screened hybrid": 2.39, "r²SCAN+rVV10": 1.85, "rev-vdW-DF2": 1.76, "r²SCAN+rVV10 with spin–orbit coupling": 1.77}}, {"transition": "(0/-1)", "from_the_vacuum_eV": {"HSE06": -5.09, "screened hybrid": -5.08, "r²SCAN+rVV10": -5.07, "rev-vdW-DF2": -5.08, "r²SCAN+rVV10 with spin–orbit coupling": -5.05}, "above_the_valence_band_eV": {"HSE06": 0.63, "screened hybrid": 0.9, "r²SCAN+rVV10": 0.51, "rev-vdW-DF2": 0.46, "r²SCAN+rVV10 with spin–orbit coupling": 0.43}, "below_the_conduction_band_eV": {"HSE06": 1.34, "screened hybrid": 1.53, "r²SCAN+rVV10": 1.06, "rev-vdW-DF2": 1.04, "r²SCAN+rVV10 with spin–orbit coupling": 1.03}}, {"transition": "(-1/-2)", "from_the_vacuum_eV": {"HSE06": -3.49, "screened hybrid": -3.46, "r²SCAN+rVV10": -3.47, "rev-vdW-DF2": -3.38, "r²SCAN+rVV10 with spin–orbit coupling": -3.46}, "above_the_valence_band_eV": {"HSE06": 2.23, "screened hybrid": 2.53, "r²SCAN+rVV10": 2.11, "rev-vdW-DF2": 2.15, "r²SCAN+rVV10 with spin–orbit coupling": 2.02}, "below_the_conduction_band_eV": {"HSE06": -0.26, "screened hybrid": -0.09, "r²SCAN+rVV10": -0.54, "rev-vdW-DF2": -0.66, "r²SCAN+rVV10 with spin–orbit coupling": -0.56}, "notes_on_the_results": {"caution": ["In HSE06 and the screened hybrid the perfect sheet's own level for trapped electrons is deeper than this one or within 0.2 eV of it, so in this step the defect holds them little better, if at all."]}}], "agreement_of_the_methods": "HSE06, r²SCAN+rVV10 and rev-vdW-DF2 agree on the sign of the formation energy from the elements, and span 0.31 eV, or 7% of the largest. HSE06, screened hybrid, r²SCAN+rVV10 and rev-vdW-DF2 agree on its charge at mid-gap. From the vacuum, the 4 functionals' (+1/0) levels span 0.16 eV, or 8% of HSE06's gap. From the vacuum, the 4 functionals' (0/-1) levels span 0.02 eV, or 1% of HSE06's gap. From the vacuum, the 4 functionals' (-1/-2) levels span 0.11 eV, or 6% of HSE06's gap.", "states": [{"charge": 1, "method": "HSE06", "net_spin_μB": 0, "structure": "One As lies 0.12 Å sideways from a site of Se, with 3 Mo at 2.48 and 2.52 (×2) Å. A site of Se is empty, and around it Mo–Mo is 3.02, 3.07 and 3.12 Å, against 3.28 Å in the perfect sheet. The two sites are 3.28 Å apart, in one plane of atoms.", "Bader_charges_e": ["As -0.31"], "one_electron_levels_in_the_gap_eV": {"HSE06": ["0.29: empty, 63% on Mo, 25% on Se, 12% on As", "1.51: empty, 71% on Mo, 27% on Se", "1.68: empty, 71% on Mo, 26% on Se"], "r²SCAN+rVV10 with spin–orbit coupling": ["0.05 (×2): empty", "1.08 (×2): empty", "1.23 (×2): empty"]}, "charge_correction_eV": 0.69, "nearest_atoms": ["As 0.79 -1.37 1.56", "Mo -0.77 -0.34 -0.07", "Mo 0.93 -3.36 0.01", "Mo 2.45 -0.49 -0.11", "Mo 0.76 2.26 -0.17", "Mo -2.36 2.29 -0.15", "Se 2.35 1.37 1.57", "Se 0.79 4.10 1.55", "Se -2.37 -1.37 1.59", "Se -3.95 1.40 1.58", "Se -2.37 4.13 1.55", "Se 4.07 -1.45 1.60", "Se -0.76 -4.28 1.65", "Se 0.81 -1.46 -1.69", "Se 2.53 -4.32 1.67", "Se -0.80 1.38 -1.87"]}, {"charge": 0, "method": "HSE06", "net_spin_μB": 1, "structure": "One As lies 0.14 Å sideways from a site of Se, with 3 Mo at 2.49, 2.52 and 2.56 Å. A site of Se is empty, and around it Mo–Mo is 3.08 (×2) and 3.12 Å, against 3.28 Å in the perfect sheet. The two sites are 3.28 Å apart, in one plane of atoms.", "largest_moments_μB": ["Mo 0.30", "Mo 0.24", "As 0.14", "Mo 0.10", "Mo 0.10"], "Bader_charges_e": ["As -0.34"], "one_electron_levels_in_the_gap_eV": {"HSE06": ["1.56: up, empty, 72% on Mo, 26% on Se", "1.70: up, empty, 71% on Mo, 27% on Se", "0.55: down, empty, 62% on Mo, 24% on Se, 13% on As", "1.66: down, empty, 72% on Mo, 27% on Se", "1.77: down, empty, 70% on Mo, 26% on Se"], "r²SCAN+rVV10 with spin–orbit coupling": ["0.17: empty", "1.06: empty", "1.13: empty", "1.20: empty", "1.25: empty"]}, "nearest_atoms": ["As 0.79 -1.36 1.57", "Mo -0.78 -0.39 -0.11", "Mo 0.89 -3.36 -0.02", "Mo 2.45 -0.50 -0.11", "Mo -2.35 2.27 -0.14", "Mo 0.78 2.26 -0.16", "Se 2.36 1.35 1.57", "Se -2.36 -1.38 1.58", "Se 0.80 4.10 1.56", "Se -3.95 1.37 1.58", "Se -2.37 4.11 1.56", "Se 4.07 -1.45 1.59", "Se -0.77 -4.28 1.63", "Se 2.50 -4.30 1.65", "Se 0.82 -1.47 -1.72", "Se -0.79 1.37 -1.86"]}, {"charge": -1, "method": "HSE06", "net_spin_μB": 0, "structure": "One As lies 0.13 Å sideways from a site of Se, with 3 Mo at 2.52 (×2) and 2.57 Å. A site of Se is empty, and around it Mo–Mo is 3.12 (×2) and 3.13 Å, against 3.28 Å in the perfect sheet. The two sites are 3.29 Å apart, in one plane of atoms.", "Bader_charges_e": ["As -0.36"], "one_electron_levels_in_the_gap_eV": {"HSE06": ["0.12: filled, 67% on Mo, 24% on Se, 9% on As", "1.75: empty, 73% on Mo, 25% on Se", "1.80: empty, 70% on Mo, 27% on Se"], "r²SCAN+rVV10 with spin–orbit coupling": ["0.10 (×2): filled", "1.22 (×2): empty", "1.29 (×2): empty"]}, "charge_correction_eV": 0.73, "nearest_atoms": ["As 0.79 -1.37 1.59", "Mo -0.78 -0.44 -0.16", "Mo 0.84 -3.34 -0.06", "Mo 2.44 -0.50 -0.11", "Mo -2.33 2.27 -0.14", "Mo 0.77 2.27 -0.15", "Se -2.35 -1.38 1.56", "Se 2.36 1.35 1.56", "Se -3.94 1.36 1.57", "Se -2.36 4.10 1.57", "Se 0.79 4.10 1.57", "Se 4.06 -1.45 1.59", "Se 2.47 -4.27 1.62", "Se -0.77 -4.27 1.62", "Se 0.82 -1.47 -1.76", "Se -0.78 1.37 -1.85"]}, {"charge": -2, "method": "HSE06", "net_spin_μB": 1, "structure": "One As lies 0.13 Å sideways from a site of Se, with 3 Mo at 2.53 (×2) and 2.58 Å. A site of Se is empty, and around it Mo–Mo is 3.15 (×2) and 3.27 Å, against 3.28 Å in the perfect sheet. The two sites are 3.28 Å apart, in one plane of atoms.", "largest_moments_μB": ["Mo 0.71", "Mo 0.70", "Mo -0.32", "Mo -0.16"], "Bader_charges_e": ["As -0.39"], "one_electron_levels_in_the_gap_eV": {"HSE06": ["0.07: up, filled, 69% on Mo, 28% on Se", "0.18: up, filled, 65% on Mo, 25% on Se, 10% on As", "0.80: up, filled, 71% on Mo, 27% on Se", "0.15 (×2): down, filled, 74% on Mo, 24% on Se", "0.37: down, filled, 67% on Mo, 24% on Se, 9% on As"], "r²SCAN+rVV10 with spin–orbit coupling": ["0.01: filled", "0.07: filled", "0.14: filled", "0.18: filled", "0.31: filled", "0.91: filled"]}, "charge_correction_eV": 2.92, "nearest_atoms": ["As 0.79 -1.36 1.60", "Mo 0.84 -3.34 -0.06", "Mo -0.78 -0.43 -0.15", "Mo 2.46 -0.52 -0.11", "Mo -2.42 2.25 -0.18", "Mo 0.84 2.26 -0.18", "Se 2.38 1.33 1.57", "Se -2.35 -1.37 1.56", "Se 0.81 4.09 1.55", "Se -2.39 4.09 1.55", "Se -3.97 1.35 1.57", "Se 4.07 -1.46 1.59", "Se 2.46 -4.27 1.62", "Se -0.78 -4.26 1.62", "Se 0.83 -1.47 -1.75", "Se -0.79 1.39 -1.85"]}], "run_times": ["r²SCAN+rVV10 single point in our DFT code (48 atoms): 16 s on 4 vCPUs (AMD EPYC).", "r²SCAN+rVV10 rough relaxations of the search, up to eight in turn, in our DFT code, 18 runs (47 atoms): 43 to 1,695 s each on 4 vCPUs (AMD EPYC 9755).", "relaxations with a learned potential, and not DFT (47 atoms): 7 s on one shared H100.", "r²SCAN+rVV10 single point in our DFT code, 6 runs (107 to 108 atoms): 37 to 196 s each on 16 vCPUs (AMD EPYC, AMD EPYC 9755).", "r²SCAN+rVV10 relaxation in our DFT code, 7 runs (107 atoms): 154 to 482 s each on 16 vCPUs (AMD EPYC 9755, Intel Xeon 6975P-C).", "HSE06 single point in our DFT code (108 atoms): 18 s on one H200.", "HSE06 relaxation in our DFT code, 5 runs (107 atoms): 14 to 22 s each on one H100.", "HSE06 search for a lower electronic state in our DFT code, 4 runs (107 atoms): 46 to 93 s each on one H100.", "r²SCAN+rVV10 search for a lower electronic state in our DFT code, 4 runs (107 atoms): 544 to 1,297 s each on 16 vCPUs (AMD EPYC 9755).", "screened hybrid single point in our DFT code (108 atoms): 23 s on one H200.", "screened hybrid single point with a search for a lower electronic state in our DFT code, 4 runs (107 atoms): 53 to 144 s each on one H100.", "rev-vdW-DF2 single point in our DFT code (108 atoms): 30 s on 16 vCPUs (AMD EPYC).", "rev-vdW-DF2 relaxation with a search for a lower electronic state in our DFT code, 4 runs (107 atoms): 120 to 773 s each on 16 vCPUs (AMD EPYC 9755).", "r²SCAN+rVV10 spin–orbit single point in our DFT code (108 atoms): 14 s on one H200.", "r²SCAN+rVV10 spin–orbit single point with a search for a lower electronic state in our DFT code, 4 runs (107 atoms): 21 to 50 s each on one H100."]}